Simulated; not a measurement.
{"formula": "TiPdGe", "space_group": "Pnma", "property": "optical response and colour of a metal", "method": {"name": "r²SCAN", "program": "dft", "known_error": "In our tests on 21 metals, its reflectance near 633 nm missed the measured one by 4 percentage points in the median, but by 19 to 28 in copper, TiN and AuAl₂, and in an earlier test by 38 in VN."}, "notes": ["The spectrum is that of independent particles, without local fields or spin–orbit coupling. The free electrons' damping isn't calculated, but taken as 0.1 eV. The transitions between bands are smeared by 0.1 eV, and their lifetimes, which would smooth peaks and dips, are left out.", "A reflectance is a flat surface's at normal incidence, and the colour is that of its mirror reflection in daylight. They and ε are means over polarisations. The film is free-standing and has that mean ε, and the sunlight is AM1.5G. The sphere is far smaller than the wavelength, and a value for a range is a mean over photon energy."], "caution": "Some of these results are doubtful; see the notes after them.", "structure": {"cell": {"a": 6.395, "b": 3.844, "c": 7.551}, "sites": [["Ti", "4c", 0.0346, 0.25, 0.1832], ["Pd", "4c", 0.1431, 0.25, 0.5616], ["Ge", "4c", 0.2429, 0.25, 0.876]], "relaxed_in": "r²SCAN", "starting_structure": "a calculated one from the Materials Project"}, "values": {"unscreened_plasma_energy_of_free_electrons_eV": null, "polarisation_of_plasmon_and_onset": "none, as they are those of the mean ε", "lowest_plasmon_eV": null, "interband_onset_eV": null, "reflectance_percent": {"450 nm": 52, "550 nm": 53, "633 nm": 56, "650 nm": 56}, "permittivity_at_633_nm": {"ε1": 0.56, "ε2": 25}, "interband_ε2": {"0.5 eV": 44, "0.75 eV": 42, "1 eV": 42, "1.25 eV": 40, "1.5 eV": 36, "2 eV": 24, "3 eV": 12, "5 eV": 8.8}, "colour_CIELAB": {"L*": 78, "a*": 0, "b*": 2, "C*": 2}, "sunlight_absorbed_by_an_opaque_piece_percent": 43, "daylight_through_a_10_nm_film_percent": 21, "width_of_hyperbolic_range_eV": 0.0, "absorption_of_a_small_sphere_in_water_um2_per_um3": {"400 to 700 nm": 15, "700 to 1350 nm": 3.7}, "mean_interband_ε2_from_800_to_2500_nm": 41}, "ground_state": {"method": "r²SCAN", "program": "dft", "energy_above_hull_meV_per_atom": 0, "magnetic_order": "none"}, "notes_on_the_results": {"notes": ["In this method it is a semimetal, whose few free carriers depend on how the Fermi level is smeared. Their plasma energy comes out about 0.9 eV (0.8 along a, 1.0 along b and 0.9 along c), which is too rough to count as a value, and the plasmon gets none either.", "The mean ε₂ of the transitions between bands is already over 1 at 0.3 eV, the lowest energy that is looked at, so no onset is given.", "At 633 nm, by axis, ε is 3.5 + 18i along a, −1.4 + 20i along b and −0.44 + 37i along c. Depending on the polarisation, it reflects 49% along a, 55% along b and 63% along c, a contrast of 15 points by the unrounded values.", "The absorption of a small sphere of it in water has no strong, clear peak between 0.5 and 5 eV, but rises to 57 μm² per μm³ by 5 eV. The sphere's plasmon needs ε₁ near −3.5 and a small ε₂.", "From 1.31 eV to 3.26 eV, ε₁ is negative for one polarisation and positive for another, and that is the widest of several such stretches. But to count as hyperbolic it has to be larger in size than ε₂ in both, and no such range is 0.05 eV wide. Within that stretch it comes nearest at 2.45 eV, where ε is 4.7 + 19i along a, −0.61 + 17i along b and −6.4 + 25i along c.", "The remaining notes are on the crystal's structure and ground state.", "The ground state's bands, in r²SCAN, touch or overlap only slightly, and that functional can close a real gap."]}, "run_times": {"this_property": ["r²SCAN single point with independent-particle optics (12 atoms, 320 k-points, 97 empty bands): 71 min on 4 vCPUs (AMD EPYC)."]}}